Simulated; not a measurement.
{"series": "Capture at the levels of Ge_Si in β-Si₃N₄", "what_changes": "the charge", "about": "These values are gathered from the members' own records, and the series may have further members that aren't given here. A pair of members is compared in the methods that have both. The methods disagree on it if two put it in opposite orders, each by more than any stated margin, and it's otherwise too close to tell if one is within that margin. Signs are counted likewise. A percentage is null where the mean size is within the margin. Agreement between methods doesn't show that they're right.", "quantities": [{"quantity": "the level above the valence band, in eV", "methods_and_checks": ["DFT, in supercells of 120 to 224 sites, with the screened hybrid HSE06, r²SCAN with 1/ε∞ of exact exchange (DD-r²SCAN), the middle-range hybrid HISS and plain r²SCAN. Each has its own band edges and its own curves, along the line between the two charges' minima. A small v is a vacancy. HSE06's levels passed their lab check, missing 55 measured ones, mostly in Si, Ge and GaN, by 0.13 eV on average (10% of the gap), while HISS's and r²SCAN's failed it. HSE06's differences within a host missed by 0.14 eV, nearly their own mean size, its only three in oxides were about 0.4 eV too shallow, and no gate oxide or silicon nitride was checked."], "members": [{"member": "(0/-1)", "note": "-1 is never the stable charge.", "HSE06": 5.64, "DD-r²SCAN": 6.27, "HISS": 6.37, "r²SCAN": 4.92}, {"member": "(-1/-2)", "note": "-1 is never the stable charge. Its own record has further notes. In Ge_Si(-2), Ge has left its site.", "HSE06": 3.83, "DD-r²SCAN": 4.44, "HISS": 4.45, "r²SCAN": 3.1}], "agreement": {"margin": 0.03, "all methods": {"on_each_member's_sign": {"disagree": 0}, "on_each_pair's_order": {"disagree": 0}}, "DD-r²SCAN against HSE06": {"on_each_member's_sign": {"disagree": 0}, "on_each_pair's_order": {"disagree": 0}, "mean_difference": 0.62, "mean_absolute_difference_as_percent_of_the_mean_size": 13.1, "mean_absolute_difference_in_changes_between_members_as_percent_of_their_mean_size": 1.1}, "HISS against HSE06": {"on_each_member's_sign": {"disagree": 0}, "on_each_pair's_order": {"disagree": 0}, "mean_difference": 0.675, "mean_absolute_difference_as_percent_of_the_mean_size": 14.3, "mean_absolute_difference_in_changes_between_members_as_percent_of_their_mean_size": 6.1}, "r²SCAN against HSE06": {"on_each_member's_sign": {"disagree": 0}, "on_each_pair's_order": {"disagree": 0}, "mean_difference": -0.725, "mean_absolute_difference_as_percent_of_the_mean_size": 15.3, "mean_absolute_difference_in_changes_between_members_as_percent_of_their_mean_size": 0.6}}}, {"quantity": "the mean of the two charges' relaxation energies, in eV", "methods_and_checks": ["DFT, in supercells of 120 to 224 sites, with the screened hybrid HSE06, r²SCAN with 1/ε∞ of exact exchange (DD-r²SCAN), the middle-range hybrid HISS and plain r²SCAN. Each has its own band edges and its own curves, along the line between the two charges' minima. A small v is a vacancy. These missed their lab check: 20 in HSE06, mostly in GaN, were too large by 0.17 eV on average (53% of their mean), as an offset and not a factor, though changes within a host were good to 28%."], "members": [{"member": "(0/-1)", "note": "-1 is never the stable charge. HSE06's, DD-r²SCAN's, HISS's and r²SCAN's rest on an extended curve.", "HSE06": 1.48, "DD-r²SCAN": 1.65, "HISS": 1.65, "r²SCAN": 1.39}, {"member": "(-1/-2)", "note": "-1 is never the stable charge. Its own record has further notes. In Ge_Si(-2), Ge has left its site.", "HSE06": 2.24, "DD-r²SCAN": 2.34, "HISS": 2.39, "r²SCAN": 2.17}], "agreement": {"margin": 0.03, "all methods": {"on_each_member's_sign": {"disagree": 0}, "on_each_pair's_order": {"disagree": 0}}, "DD-r²SCAN against HSE06": {"on_each_member's_sign": {"disagree": 0}, "on_each_pair's_order": {"disagree": 0}, "mean_difference": 0.135, "mean_absolute_difference_as_percent_of_the_mean_size": 7.3, "mean_absolute_difference_in_changes_between_members_as_percent_of_their_mean_size": 9.2}, "HISS against HSE06": {"on_each_member's_sign": {"disagree": 0}, "on_each_pair's_order": {"disagree": 0}, "mean_difference": 0.16, "mean_absolute_difference_as_percent_of_the_mean_size": 8.6, "mean_absolute_difference_in_changes_between_members_as_percent_of_their_mean_size": 2.6}, "r²SCAN against HSE06": {"on_each_member's_sign": {"disagree": 0}, "on_each_pair's_order": {"disagree": 0}, "mean_difference": -0.08, "mean_absolute_difference_as_percent_of_the_mean_size": 4.3, "mean_absolute_difference_in_changes_between_members_as_percent_of_their_mean_size": 2.6}}}, {"quantity": "the classical barrier to capturing an electron, in eV, where the level is in the gap and the curves give one under 2.5", "methods_and_checks": ["DFT, in supercells of 120 to 224 sites, with the screened hybrid HSE06, r²SCAN with 1/ε∞ of exact exchange (DD-r²SCAN), the middle-range hybrid HISS and plain r²SCAN. Each has its own band edges and its own curves, along the line between the two charges' minima. A small v is a vacancy. These missed their lab check: half of 16 in HSE06 were 0.12 to 2.3 eV where the measured activation energy is under 0.09, so a high one doesn't show that the real capture is slow."], "members": [{"member": "(0/-1)", "note": "-1 is never the stable charge. HSE06's, DD-r²SCAN's, HISS's and r²SCAN's rest on an extended curve."}, {"member": "(-1/-2)", "note": "-1 is never the stable charge. Its own record has further notes. In Ge_Si(-2), Ge has left its site."}]}]}